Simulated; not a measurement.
{"formula": "NaSr6", "space_group": "R-3", "property": "Bader charges", "method": {"name": "r²SCAN, with Bader's analysis of the density", "program": "our DFT code", "known_error": "In our tests on over 100 crystals, our DFT code's and VASP's mean charges of an element differed by 0.01 e in the median, and by about 0.3 e at most, in perchlorates, where our DFT code's match a calculation with all the electrons."}, "notes": ["A Bader charge is not an oxidation state: in a salt it's usually smaller, and in an alloy it also counts how the atoms share the space.", "Our own script averages the atoms' charges, and gives any maximum of the density on a bond between two like atoms of a non-metal or metalloid to those atoms."], "caution": "Some of these results are doubtful; see the notes after them.", "values": {"mean_charges_e": null}, "structure": {"cell": {"a": 17.776, "c": 4.188}, "sites": [["Na", "3a", 0, 0, 0], ["Sr", "18f", 0.0435, 0.2337, 0.714]], "relaxed_in": "r²SCAN", "starting_structure": "a calculated one from the Alexandria database"}, "ground_state": {"method": "r²SCAN", "program": "our DFT code", "energy_above_hull_meV_per_atom": 18, "magnetic_order": "ferromagnetic", "kind_of_order_is_decided_in_this_method": false}, "notes_on_the_results": {"notes": ["A run for this analysis departs from the ground state's: a moment differs by 0.51 μB. So one of the two isn't converged, or they are in different states. For that reason its figures, which follow, don't count as the crystal's values.", "Bader charges, in e, as each element's mean: Na +0.53 and Sr −0.09.", "The atoms' regions have mean volumes, in Å³, of: Na 19.8 and Sr 60.4.", "The remaining notes are on the crystal's structure and ground state.", "The magnetic order is undecided, since a rougher run with opposed spins, which are slight within the atomic spheres, ended near or below parallel spins and wasn't followed up. DFT often gives a metal weak moments that the real one lacks, so this one's may not be real."]}, "run_times": {"this_property": ["Our DFT code, r²SCAN single point with Bader charges, 2 runs (7 atoms, 270 k-points, spin-polarised): 81 s to 1.9 min each on 16 vCPUs (Intel Xeon)."]}}